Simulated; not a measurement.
{"formula": "BaCoO3", "space_group": "Cmcm", "property": "refractive index and optical absorption", "method": {"name": "r²SCAN+U by independent particles, moved to HSE06's gap, without excitons, local fields, phonons or spin–orbit coupling", "program": "dft", "known_error": "We have no test on magnets, and in our tests on 54 other crystals with direct gaps over 1.2 eV, it missed the refractive index measured below the gap by 3% on average."}, "notes": ["The onsets share the error of HSE06's gap. In our tests on 44 magnetic insulators of 3d metals, HSE06 missed the measured gap, mostly an edge of absorption, by 0.7 eV on average, and was usually too wide.", "Coordinates of k are in the reciprocal axes of the conventional cell.", "The remaining notes are on the crystal's structure and ground state.", "In our tests on oxides, the gap in r²SCAN with a U missed measured ones by 0.5 eV on average, and was about as often too wide as too narrow.", "r²SCAN+U can choose the wrong magnetic order, or give one to a crystal that really has none."], "caution": "Some of these results are doubtful; see the notes after them.", "structure": {"cell": {"a": 5.894, "b": 9.782, "c": 5.246}, "sites": [["Ba", "4c", 0, 0.1805, 0.25], ["Co", "4c", 0, 0.5438, 0.25], ["O", "4c", 0, 0.7268, 0.25], ["O", "8e", 0.2927, 0, 0]], "relaxed_in": "r²SCAN+U (U = 2.3 eV on Co)", "starting_structure": "a calculated one from the Alexandria database"}, "values": {"refractive_index_at_long_wavelengths": 2.19, "electronic_permittivity": 4.79, "refractive_index_at_589_nm": 2.36, "refractive_index_at_589_nm_by_polarisation": {"along a": 2.27, "along b": 2.26, "along c": 2.54}, "birefringence_at_long_wavelengths": 0.204, "birefringence_at_589_nm": 0.281, "abbe_number": null, "onset_of_direct_absorption_at_1_per_μm_eV": 2.85, "onset_above_band_gap_eV": 0.45, "onset_of_direct_absorption_at_10_per_μm_eV": 3.07, "direct_absorption_at_589_nm_per_μm": 0, "efficiency_of_an_ideal_solar_cell_0.5_μm_thick_by_direct_absorption_percent": 7.8}, "ground_state": {"method": "r²SCAN+U", "program": "dft", "energy_above_hull_meV_per_atom": 122, "magnetic_order": "antiferromagnetic"}, "notes_on_the_results": {"notes": ["Every transition is moved up by 1.31 eV, which makes the least direct gap 2.46 eV, as in HSE06. The band gap in HSE06 is 2.40 eV, and without phonons nothing is absorbed between the two.", "The transition across r²SCAN+U's least direct gap, at the zone-boundary point k = (0, 0, 0.5), is forbidden or nearly so: its Kane energy 2|p|²/m is under 0.01 eV. No transition at that point up to 3.0 eV higher has a mean Kane energy of 1 eV.", "Direct absorption that is under 1 per μm, but can still matter in a thick piece, begins at the least direct gap of 2.46 eV.", "Some polarisation reaches 1 per μm at 2.55 eV, and at 3.05 eV all of them do, a spread of 0.50 eV. By axis, it is first reached at 2.64 eV along a, 3.05 eV along b and 2.55 eV along c. In between, the strongest absorption falls back to 0.82 per μm, at 2.59 eV.", "Up to 9 eV, the mean ε₂, smoothed by 0.1 eV, has 5 peaks, of which the lowest in energy and the most prominent are 4.3 at 3.3 eV, 4.3 at 3.7 eV, 5.4 at 4.2 eV and 5.4 at 6.5 eV.", "The mean index rises by 0.2081 from 656 to 486 nm, for an Abbe number of 6.5, which doesn't count, since the crystal absorbs at or near those wavelengths.", "Sunlight (AM1.5G) offers 7.5 mA/cm² above the band gap of 2.40 eV, of which a film 500 nm thick on a mirror, with no reflection at its front, absorbs 4.1 by direct transitions. With only the radiative loss of a perfect absorber with that gap, a film's efficiency would be 7.8%. That is as uncertain as the absorption near the edge.", "The shift exceeds the gap that it corrects, so the strength of the absorption near the edge is uncertain. Where that absorption is strong, the index is uncertain too, even at long wavelengths. In a magnet one shift for all transitions is crude, and those within an ion's own shell, which colour many such crystals, are missing.", "The remaining notes are on the crystal's structure and ground state.", "The crystal's relaxation began in space group P2_1/m with 10 atoms in the primitive cell, and ended within 0.03 Å of the higher symmetry of space group Cmcm.", "The crystal lies 122 meV per atom above another structure of this formula, one from the Materials Project in space group P6_3/mmc."]}, "run_times": {"this_property": ["HSE06 single point with band energies (10 atoms, 48 k-points, bands at 7 k-points, spin-polarised): 33 s on 16 vCPUs (AMD EPYC).", "r²SCAN+U single point with independent-particle optics (10 atoms, 240 k-points, 120-point k-mesh for the optics, 98 bands, k·p interpolation between the k-points, spin-polarised): 52 s on 16 vCPUs (AMD EPYC).", "r²SCAN+U single point with independent-particle optics (10 atoms, 240 k-points, 1 k-point for the optics, 34 empty bands, spin-polarised): 70 s on 16 vCPUs (Intel Xeon).", "Together these used 41 vCPU-minutes."]}}